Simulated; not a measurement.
{"formula": "ScGeSbO6", "space_group": "P4_2nm", "property": "point defect", "of": {"defect": "Mg on Sc's site"}, "method": {"name": "HSE06 supercell at one k-point, with the atoms held where r²SCAN left them after a search in PBEsol, and corrected for its size", "program": "VASP 6.6.1, with our DFT code for the band gap and the permittivities, and pydefect 0.10.1 for the correction", "known_error": "Only two deep acceptors' levels were checked, which were 0.06 and 0.13 eV deeper than measured; it binds localised holes less deeply than our study in r²SCAN, by up to 2 eV in the widest gaps."}, "notes": ["Charges from +1 to −1 were calculated, in a supercell of 90 atoms whose images lie 10.3 Å apart. There, at one mean-value k-point, away from Γ, VASP relaxed eight defect structures with PBEsol, and then, with r²SCAN, the best at each charge that the defect held. A relaxation stops, often at its first step in the second functional, once it is predicted to gain under 4 meV more in the first or 8 meV in the second, and that gain is counted. One that runs out of steps may have up to 50 meV left. The size correction (after Kumagai and Oba) uses a static permittivity of 12.4 to 14.9 by axis.", "Only the nearest neighbours are listed, so longer bonds may be left out.", "The remaining notes are on the crystal's structure and ground state.", "The gap in r²SCAN is typically 20 to 30% too narrow, by our tests."], "caution": "Some of these results are doubtful; see the notes after them.", "values": {"host_band_gap_eV": 3.79, "stable_charges": [0, -1], "further_charges_may_be_stable": true, "transition_levels": [{"charges": "0/-1", "above_valence_band_eV": null, "below_conduction_band_eV": null}]}, "structure": {"cell": {"a": 4.631, "c": 9.16}, "sites": [["Sc", "2a", 0, 0, 0], ["Ge", "2a", 0, 0, 0.332], ["Sb", "2a", 0, 0, 0.6668], ["O", "4c", 0.184, 0.184, 0.4934], ["O", "4c", 0.1955, 0.1955, 0.1784], ["O", "4c", 0.2069, 0.2069, 0.8257]], "relaxed_in": "r²SCAN", "starting_structure": "a calculated one from the Alexandria database"}, "ground_state": {"method": "r²SCAN", "program": "our DFT code", "energy_above_hull_meV_per_atom": 48, "magnetic_order": "none"}, "notes_on_the_results": {"notes": ["VASP then ran HSE06 on two of the defect's structures and on the perfect cell, with the atoms held. Those are the states that were stable in r²SCAN or might become so, and the hybrid hasn't tested any other charge. The valence-band top is the perfect cell's highest level, moved by r²SCAN's step from its k-point to the true top, and the gap of 3.8 eV is HSE06's by our DFT code. These values leave out spin–orbit coupling, which hardly changes the ground state's gap.", "As the Fermi level rises through the gap, the defect's charge goes from 0 to −1. (0/−1) isn't settled: at a charge of 0, the study in r²SCAN, with self-interaction taken out, traps its hole, and the hybrid binds it less than that study does, and by under 0.6 eV if at all, on a structure from that study. It isn't known whether the defect can turn positive.", "Counting from the valence-band top, the study from r²SCAN's energies, in the same gap, has (0/−1) at 0.82 eV. That study's energy at a charge of 0 isn't plain r²SCAN's, whose self-interaction tends to spread a carrier. The trapped hole's energy is taken from its orbital, as calculated in the same structure without that carrier.", "At a charge of −1, it has 6 O at 2.04 to 2.08 Å, where Sc had 6 O at 2.08 Å.", "With self-interaction taken out, the study in r²SCAN traps a hole 0.82 eV from the valence-band top, at a charge of 0. Methods can differ by half an eV or more on such a carrier, even on one structure.", "These further numbers aren't settled. A state at a charge of 0 isn't counted, since a carrier is bound less than in r²SCAN with its self-interaction taken out. If it is counted, then by HSE06's own states, at 0 and −1, (0/−1) lies 0.44 eV above the valence-band top.", "No starting structure put a second hole into the first one's distortion, so a state with two may lie lower than any here, which would deepen its level or add one.", "HSE06 often makes so wide a gap too narrow, by a few tenths of an eV or, in the widest, by over 2 eV, so levels may lie further from one edge or both than is given, and one just inside the true gap may be missed.", "The remaining notes are on the crystal's structure and ground state.", "The crystal lies 48 meV per atom above another structure of this formula, one from our own calculations in space group P321."]}, "run_times": {"this_property": ["Our DFT code, r²SCAN single point (18 atoms, 75 k-points): 6 s on 4 vCPUs (AMD EPYC).", "Our DFT code, HSE06 single point (18 atoms, 75 k-points): 30 s on 16 vCPUs (AMD EPYC).", "Our DFT code, r²SCAN single point with band energies (18 atoms, 128 k-points, bands at 4 k-points): 9 s on 4 vCPUs (AMD EPYC).", "Our DFT code, r²SCAN DFPT Γ-point phonons, permittivity and Born charges with their ground state (18 atoms, 64 k-points, further k-points of its own for the field's response): 41 s on 16 vCPUs (AMD EPYC).", "pydefect, finite-size charge corrections, 13 runs: 2 to 3 s each on 4 vCPUs, summing to 30 s.", "Its runs, timed or not, include those on the perfect crystal, and the semilocal search for the defect's structures."]}}